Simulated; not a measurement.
{"formula": "C5H6ClN3O2", "space_group": "P-1", "property": "band gap under pressure", "method": {"name": "r²SCAN+rVV10, from cells of slightly less and more volume with the shape and atoms relaxed, at 0 K", "program": "dft", "known_error": "In our tests of r²SCAN on nine mostly stiff crystals without moments, the gap's dE/d ln V was on average 1.0 eV from the measured one and its dE/dP 7 meV per GPa, though a soft crystal's error per GPa can be many times that."}, "notes": ["Its molecules, chains or layers are only weakly bound to one another, so the modulus, and any slope per GPa, is rough.", "The remaining notes are on the crystal's structure and ground state.", "In a crystal of molecules, the gap in r²SCAN+rVV10 was typically 35 to 45% narrower than by G₀W₀ in our tests."], "structure": {"cell": {"a": 6.64, "b": 6.938, "c": 8.413, "alpha": 66.74, "beta": 81.18, "gamma": 70.45}, "sites": [["C", "2i", 0.2337, 0.2567, 0.1894], ["C", "2i", 0.239, 0.7311, 0.09], ["C", "2i", 0.2449, 0.5702, 0.2695], ["C", "2i", 0.2492, 0.2565, 0.4841], ["C", "2i", 0.2612, 0.4128, 0.5432], ["H", "2i", 0.0835, 0.7813, 0.0331], ["H", "2i", 0.1036, 0.1836, 0.2267], ["H", "2i", 0.21, 0.3813, 0.0597], ["H", "2i", 0.2683, 0.8756, 0.0909], ["H", "2i", 0.3603, 0.6635, 0.0069], ["H", "2i", 0.385, 0.1287, 0.192], ["O", "2i", 0.2672, 0.5442, 0.7507], ["O", "2i", 0.2968, 0.1975, 0.8279], ["N", "2i", 0.2382, 0.3591, 0.3093], ["N", "2i", 0.2571, 0.6055, 0.4094], ["N", "2i", 0.2759, 0.3839, 0.7161], ["Cl", "2i", 0.2431, 0.9957, 0.5814]], "relaxed_in": "r²SCAN+rVV10", "starting_structure": "a measured one from the Crystallography Open Database"}, "values": {"gap_slope_with_pressure_meV_per_GPa": -85.3, "gap_slope_with_log_volume_eV": 1.25, "least_direct_gap_slope_with_log_volume_eV": 1.25, "hydrostatic_bulk_modulus_GPa": 14.7}, "ground_state": {"method": "r²SCAN+rVV10", "program": "dft", "energy_above_hull_meV_per_atom": 444, "band_gap_eV": 2.39, "magnetic_order": "none"}, "notes_on_the_results": {"notes": ["With 2% less and more volume (steps of 0.02 in ln V), and the shape and atoms relaxed, the pressure changes by +0.32 and −0.27 GPa, which is a bulk modulus of 14.7 GPa. Each 1% of volume changes a by 0.47%, b by 0.25% and c by 0.23%, and the angles too.", "The r²SCAN+rVV10 gap changes by −25 meV when squeezed and by +25 meV when stretched, so dE/d ln V is 1.25 eV and dE/dP is −85.3 meV per GPa.", "The gap stays direct, so the least direct gap has nearly the same slope.", "The remaining notes are on the crystal's structure and ground state.", "Its volume ends 6% smaller than in the measured structure from which it began. The calculation leaves out thermal and zero-point expansion."]}, "run_times": {"this_property": ["r²SCAN+rVV10 relaxation in a fixed cell, 11 runs (34 atoms, 120 k-points): from 23 s (1 step) to 4.7 min (14 steps) on 16 vCPUs, summing to 25 min.", "r²SCAN+rVV10 single point with band energies, 3 runs (34 atoms, 36 k-points, bands at 83 k-points): 10 to 19 s each on 16 vCPUs, summing to 43 s.", "Together these used 6.8 vCPU-hours."]}}